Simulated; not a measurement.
{"formula": "PbMn2O6", "space_group": "P-31m", "property": "relaxed structure and formation energy", "method": {"name": "r²SCAN+U (U = 1.7 eV on Mn)", "program": "dft", "known_error": "On oxides and halides with a U in our tests, it missed measured formation enthalpies by 0.03 eV per atom and volumes by 1% on average. Its competing phases and elements may have used any of our builds. Put on one zero, their energies agreed within 0.13 meV per atom in nine of ten, but about one magnetic run in fifty ended in another state."}, "notes": ["A learned potential took the relaxation's first steps, and DFT finished it. No distortion of lower symmetry was looked for, except any that an order of spins or orbitals brings, so the crystal may be unstable against one.", "The values with spin–orbit coupling rest on a further run, with no atom moved and the spins started along c. All the others leave it out. In our tests on four compounds of Pb, formation energies lay 0.12 eV per atom below measured enthalpies on average without the coupling, and 0.03 below with it.", "The hull is built from a list of measured and predicted phases of these elements, in the same method. Most of those were relaxed by a learned potential and then loosely by DFT, which in a few left the potential's cell as it was.", "The energies of the metals with a U, and of O₂, F₂ and Cl₂, each have a shift that is fitted to measured formation enthalpies.", "The formation energy is relative to fcc Pb, Mn's fitted energy and O₂'s fitted energy.", "Its gap is called direct or indirect in the zone of the magnetic cell, which is twice as large as the crystal's primitive cell and folds its bands.", "In our tests on oxides, the gap in r²SCAN with a U missed measured ones by 0.5 eV on average, and was about as often too wide as too narrow.", "r²SCAN+U can choose the wrong magnetic order, or give one to a crystal that really has none."], "caution": "Some of these results are doubtful; see the notes after them.", "values": {"formation_energy_eV_per_atom": -1.608, "energy_above_hull_meV_per_atom": 0, "band_gap_eV": 1.18, "gap_is_direct": false, "least_direct_gap_eV": 1.36, "density_g_per_cm3": 7.11, "volume_Å3_per_atom": 10.72, "magnetic_order": "antiferromagnetic", "kind_of_order_is_decided_in_this_method": true, "net_moment_μB_per_formula_unit": 0.0, "formation_energy_with_spin_orbit_eV_per_atom": -1.578, "band_gap_with_spin_orbit_eV": 1.19, "dimensions_of_bonding": 3, "is_polar": false, "nearest_neighbours_Å": {"Mn–O": 1.88, "Pb–O": 2.19}, "neighbours": {"Pb": "6 O at 2.19 Å [PbO₆ octahedron]", "Mn": "6 O at 1.88 Å [MnO₆ octahedron, angles 82 to 94°]", "O": "2 Mn at 1.88 Å (98° apart) and 1 Pb at 2.19 Å"}, "shortest_distances_of_other_pairs_Å": {"Mn–Mn": 2.85, "Pb–Mn": 3.65}, "lowest_mixture_of_other_formulas": [{"formula": "MnO2", "space_group": "P4_2/mnm", "share_of_atoms": 0.667, "formation_energy_eV_per_atom": -1.836, "structure_is_from": "the Materials Project"}, {"formula": "PbO2", "space_group": "P4_2/mnm", "share_of_atoms": 0.333, "formation_energy_eV_per_atom": -1.063, "structure_is_from": "the Materials Project"}], "energy_above_that_mixture_meV_per_atom": -30}, "structure": {"cell": {"a": 4.934, "c": 4.577}, "sites": [["Pb", "1a", 0, 0, 0], ["Mn", "2d", "1/3", "2/3", 0.5], ["O", "6k", 0.3653, 0, 0.2737]], "relaxed_in": "r²SCAN+U (U = 1.7 eV on Mn)", "before_relaxation": {"source": "a calculated one, made by putting other elements into a structure from the Materials Project or the Crystallography Open Database and relaxing it with the learned potential PET-OMat", "space_group": "P-31m", "cell": {"a": 5.014, "c": 4.661}, "sites": [["Pb", "1a", 0, 0, 0], ["Mn", "2d", "1/3", "2/3", 0.5], ["O", "6k", 0.3664, 0, 0.2738]]}}, "notes_on_the_results": {"notes": ["Through its 6 O, Pb shares corners with 12 Mn. Through its 6 O, Mn shares edges with 3 Mn, and corners with 6 Pb.", "Another structure of this formula, one built by analogy with a form of PbRe₂O₆, in space group R-3m, lies 201 meV per atom above the crystal.", "Not all of this formula's structures in our list were calculated, and another may lie nearer to the crystal in energy than the one that is 201 meV per atom higher.", "The relaxed crystal is itself among the listed phases, one from Alexandria.", "Occupations of the d shells' natural orbitals, out of 1 for each spin, with U = 1.7 eV on Mn: Mn, majority 0.99 × 2, 0.98, 0.48, 0.47 and minority 0.33 × 2, 0.13 × 3."]}, "run_times": {"relaxation_and_ground_state": ["r²SCAN+U single point, 14 runs: from 4 s (9 atoms, 150 k-points, light settings) to 86 s (36 atoms, 48 k-points, spin-polarised, light settings) on 4 vCPUs, summing to 4.6 min.", "r²SCAN+U relaxation, 2 runs (spin-polarised, 6 steps): 12 s (9 atoms, 252 k-points) and 29 s (18 atoms, 48 k-points) on 4 vCPUs.", "r²SCAN+U single point with band energies, 3 runs (18 atoms, spin-polarised): from 13 s (36 k-points, bands at 16 k-points) to 71 s (256 k-points, bands at 122 k-points) on 4 vCPUs (Intel Xeon 6975P-C), summing to 2.2 min.", "r²SCAN+U single point with band energies (18 atoms, 256 k-points, bands at 30 k-points, spin-polarised): 24 s on 16 vCPUs (Intel Xeon).", "r²SCAN+U+SOC single point with band energies (18 atoms, 36 k-points, bands at 16 k-points): 2.9 min on 4 vCPUs (AMD EPYC).", "Together these used 48 vCPU-minutes."]}}